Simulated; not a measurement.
{"formula": "TaMoFe", "space_group": "P4/nmm", "property": "optical response and colour of a metal", "method": {"name": "r²SCAN", "program": "dft", "known_error": "In our tests on 21 metals, its reflectance near 633 nm missed the measured one by 4 percentage points in the median, but by 19 to 28 in copper, TiN and AuAl₂, and in an earlier test by 38 in VN."}, "notes": ["The spectrum is that of independent particles, without local fields or spin–orbit coupling. The free electrons' damping isn't calculated, but taken as 0.1 eV. The transitions between bands are smeared by 0.1 eV, and their lifetimes, which would smooth peaks and dips, are left out.", "A reflectance is a flat surface's at normal incidence, and the colour is that of its mirror reflection in daylight. They and ε are means over polarisations. The film is free-standing and has that mean ε, and the sunlight is AM1.5G. The sphere is far smaller than the wavelength, and a value for a range is a mean over photon energy.", "These are the figures of the magnetic order that is given, and can change much with that order. The plasma energy and colour can be far off if the moments are false.", "The lowest plasmon is taken as the first energy at which ε₁ rises through zero with an ε₂ under 2, or under 5 if that zero is sharp. The strongest peak of energy loss can lie far higher. Over 8 eV ε₁ often grazes zero, so the plasmon can be many eV wide, and another zero could have counted. Its energy hasn't been tested against measurement.", "The remaining notes are on the crystal's structure and ground state.", "r²SCAN puts the magnetic metals Cr, Fe and Co too low in energy beside many of their compounds, so one that has been made can seem unstable, most of all where that element is among its competing phases.", "r²SCAN can give a metal moments that are too large, or that the real one lacks, and can choose the wrong order."], "structure": {"origin_choice": 2, "cell": {"a": 3.136, "c": 9.17}, "sites": [["Ta", "2c", 0.25, 0.25, 0.2322], ["Mo", "2c", 0.25, 0.25, 0.583], ["Fe", "2c", 0.25, 0.25, 0.9266]], "relaxed_in": "r²SCAN", "starting_structure": "a calculated one from the Alexandria database"}, "values": {"unscreened_plasma_energy_of_free_electrons_eV": 4.23, "least_unscreened_plasma_energy_over_polarisations_eV": 2.29, "polarisation_of_plasmon_and_onset": "across c", "lowest_plasmon_eV": 22.3, "interband_onset_eV": null, "reflectance_percent": {"450 nm": 57, "550 nm": 57, "633 nm": 57, "650 nm": 57}, "permittivity_at_633_nm": {"ε1": 4.5, "ε2": 29}, "interband_ε2": {"0.5 eV": 78, "0.75 eV": 68, "1 eV": 51, "1.25 eV": 43, "1.5 eV": 31, "2 eV": 29, "3 eV": 22, "5 eV": 15}, "colour_CIELAB": {"L*": 80, "a*": 0, "b*": 0, "C*": 1}, "sunlight_absorbed_by_an_opaque_piece_percent": 38, "daylight_through_a_10_nm_film_percent": 15, "width_of_hyperbolic_range_eV": 0.0, "absorption_of_a_small_sphere_in_water_um2_per_um3": {"400 to 700 nm": 9.9, "700 to 1350 nm": 4.0}, "mean_interband_ε2_from_800_to_2500_nm": 53}, "ground_state": {"method": "r²SCAN", "program": "dft", "energy_above_hull_meV_per_atom": 56, "magnetic_order": "antiferromagnetic"}, "notes_on_the_results": {"notes": ["The free electrons' plasma energy is 4.23 eV (4.9 across c and 2.3 along c). The plasmon is given for light polarised across c, where the crystal conducts best. That polarisation's ε₁ first rises through zero at 1.54 eV, but with an ε₂ of 29 that is too damped to count as a plasmon. The lowest zero that is sharp, or has little loss, is the plasmon at 22.30 eV.", "For light polarised across c, the ε₂ of the transitions between bands is already over 1 at 0.3 eV, the lowest energy that is looked at, so no onset is given. A clear window, in which it stays under 1 just above the plasmon, is looked for only where the plasmon lies under 5 eV.", "The absorption of a small sphere of it in water has no strong, clear peak between 0.5 and 5 eV, but rises to 35 μm² per μm³ by 5 eV. The sphere's plasmon needs ε₁ near −3.5 and a small ε₂.", "From 0.65 eV to 1.31 eV, ε₁ is negative for one polarisation and positive for another, and that is the widest of several such stretches. But to count as hyperbolic it has to be larger in size than ε₂ in both, and no such range is 0.05 eV wide. Within that stretch it comes nearest at 1.16 eV, where ε is −7.5 + 44i across c and 6.0 + 49i along c."]}, "run_times": {"this_property": ["r²SCAN single point with independent-particle optics (12 atoms, 484 k-points, 242-point k-mesh for the optics, 204 bands, k·p interpolation between the k-points, spin-polarised): 1.9 min on 16 vCPUs (Intel Xeon)."]}}